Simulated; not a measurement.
{"material": "amorphous Sr₀.₉Zn₀.₁O₀.₈₆N₀.₁ on monolayer WS₂", "family": "amorphous insulators on monolayer channels", "design": {"channel": "WS2", "host": "Sr", "guest": "Zn", "share": 0.1, "nitrogen": 0.1}, "what": "one cell of amorphous Sr₀.₉Zn₀.₁O₀.₈₆N₀.₁", "formula": "Sr48Zn5N4O47", "method": "Quenched from the melt with the learned potential PET-MAD, which also gave the vibrations, and relaxed with its cell in r²SCAN (our DFT code). The gap with vibrations is from one snapshot, so its difference from the gap at rest is noisy. A gap is at Γ. It passes over one filled level for every 20 anions, and up to as many empty ones that are spread over fewer than ten atoms. The optical permittivity is from r²SCAN in VASP.", "check_against_measurements": {"summary": "This method failed its check, against 20 barriers for holes by photoemission on MoS₂ and WS₂ of one or more layers. A change of insulator was 1.31 eV off (root mean square), where 0.5 was allowed and predicting no change gives 1.28. The values were 1.0 eV off, and the worst, one each of TiO₂ and ZnO, 2.5 eV. Three changes of channel on silica were 0.95 eV off, against 0.57. Six conduction edges by internal photoemission were from 0.4 eV too low to 1.4 eV too high. These figures are from before hydrogen was tethered to the anions in the melt. The channel's gap, which the barrier for electrons subtracts, is unchecked, as are the density, the permittivity and the bonds.", "properties": {}}, "caveats": ["By our own rule, a cell is partly crystallised if its cations' strongest Bragg peak is over half a perfect crystal's. Glassy ones have 0.15 to 0.4 of it, and some lie between.", "The hybrid's gaps of these glasses can miss those of real films by about 2 eV either way. Silica's is 9.9 eV against a measured 8.9 (Afanas'ev and Stesmans, 2000)."], "quench_ps": 13.8, "partly_crystallised": false, "gap_ev": {"r2scan": 2.032, "hse06": 2.635, "dielectric_dependent_pbe0": 3.02, "dielectric_dependent_pbe0_with_vibrations": 2.777}, "cations": {"Sr": {"anions_around": 4.771, "median_bond_angstrom": 2.499}, "Zn": {"anions_around": 3.0, "median_bond_angstrom": 1.939}}, "largest_force_left_ev_angstrom": 0.053, "structure_from_learned_potential": {"lattice_angstrom": [[12.874, 0.0, 0.0], [0.0, 12.874, 0.0], [0.0, 0.0, 12.874]], "sites_fractional": [["O", 0.32, 0.0553, 0.899], ["O", 0.125, 0.6136, 0.7694], ["O", 0.0271, 0.887, 0.7915], ["Sr", 0.839, 0.0329, 0.3622], ["O", 0.9718, 0.8858, 0.3428], ["O", 0.3295, 0.3652, 0.4707], ["Sr", 0.0831, 0.0225, 0.4215], ["Sr", 0.837, 0.3482, 0.2492], ["Sr", 0.7395, 0.6127, 0.2892], ["O", 0.1102, 0.1217, 0.0874], ["Sr", 0.3154, 0.449, 0.1028], ["O", 0.016, 0.3602, 0.5436], ["O", 0.1849, 0.8458, 0.0059], ["Sr", 0.902, 0.1278, 0.1052], ["Sr", 0.1397, 0.7761, 0.6892], ["Zn", 0.8855, 0.6797, 0.0971], ["Sr", 0.6062, 0.7485, 0.091], ["Sr", 0.306, 0.9486, 0.5691], ["O", 0.2186, 0.1371, 0.3544], ["O", 0.436, 0.9225, 0.4169], ["Sr", 0.8647, 0.4536, 0.9941], ["Sr", 0.88, 0.2444, 0.4929], ["Sr", 0.0729, 0.8784, 0.1633], ["Sr", 0.6085, 0.0831, 0.2933], ["O", 0.6775, 0.2521, 0.2891], ["O", 0.2746, 0.6498, 0.5005], ["Sr", 0.3847, 0.7415, 0.3649], ["O", 0.7598, 0.0298, 0.1894], ["O", 0.5907, 0.0246, 0.7088], ["O", 0.9345, 0.1834, 0.3153], ["Sr", 0.3333, 0.8714, 0.8879], ["O", 0.0707, 0.1628, 0.825], ["O", 0.075, 0.5574, 0.3716], ["O", 0.7806, 0.837, 0.692], ["Sr", 0.3308, 0.0005, 0.2865], ["O", 0.999, 0.6699, 0.5831], ["Sr", 0.3539, 0.2724, 0.3151], ["N", 0.7863, 0.7727, 0.1724], ["Zn", 0.4302, 0.6202, 0.8927], ["Sr", 0.0974, 0.2312, 0.2373], ["O", 0.7751, 0.4572, 0.3898], ["O", 0.481, 0.4092, 0.2371], ["O", 0.5592, 0.6746, 0.2681], ["Sr", 0.6071, 0.3834, 0.3983], ["Sr", 0.5708, 0.2771, 0.1384], ["Sr", 0.9391, 0.5832, 0.7666], ["Sr", 0.2134, 0.4783, 0.8506], ["O", 0.8198, 0.228, 0.6679], ["Zn", 0.8142, 0.9093, 0.1214], ["O", 0.9538, 0.3178, 0.102], ["Sr", 0.8692, 0.8436, 0.8698], ["O", 0.1937, 0.5635, 0.0325], ["Sr", 0.0849, 0.6934, 0.9536], ["Sr", 0.3984, 0.6744, 0.6464], ["O", 0.2147, 0.3731, 0.2299], ["N", 0.5162, 0.795, 0.9231], ["Sr", 0.0871, 0.2847, 0.9741], ["Sr", 0.1843, 0.2636, 0.5253], ["O", 0.9254, 0.9516, 0.0293], ["O", 0.8611, 0.5348, 0.1609], ["Sr", 0.7065, 0.3674, 0.692], ["Sr", 0.1454, 0.5265, 0.5979], ["Sr", 0.6092, 0.8625, 0.4597], ["Sr", 0.455, 0.3543, 0.8821], ["Zn", 0.4833, 0.5542, 0.2427], ["O", 0.5793, 0.3256, 0.5664], ["O", 0.8919, 0.6628, 0.9395], ["Sr", 0.1003, 0.0038, 0.9378], ["O", 0.1241, 0.8888, 0.5384], ["Sr", 0.9878, 0.3054, 0.7277], ["Sr", 0.2526, 0.5022, 0.3693], ["O", 0.4466, 0.233, 0.7413], ["Sr", 0.2587, 0.1931, 0.7764], ["O", 0.2151, 0.3665, 0.6895], ["O", 0.6782, 0.0391, 0.4682], ["O", 0.0323, 0.7053, 0.1378], ["Sr", 0.766, 0.0454, 0.6436], ["Sr", 0.5293, 0.1495, 0.5888], ["O", 0.2131, 0.1034, 0.6148], ["N", 0.4095, 0.5278, 0.7884], ["Sr", 0.4068, 0.3912, 0.6346], ["O", 0.2361, 0.8335, 0.2749], ["Sr", 0.5037, 0.092, 0.8587], ["O", 0.4961, 0.2168, 0.9898], ["O", 0.3238, 0.8303, 0.7075], ["O", 0.9303, 0.0498, 0.5341], ["O", 0.5617, 0.7423, 0.5915], ["O", 0.7888, 0.7492, 0.4279], ["Sr", 0.9244, 0.5192, 0.4847], ["Sr", 0.116, 0.7386, 0.4065], ["Sr", 0.0568, 0.5285, 0.1872], ["Sr", 0.5917, 0.8438, 0.7495], ["O", 0.8085, 0.513, 0.6551], ["Sr", 0.2822, 0.72, 0.1114], ["Sr", 0.0527, 0.0373, 0.6807], ["O", 0.9958, 0.4244, 0.8668], ["O", 0.3415, 0.5995, 0.2399], ["Zn", 0.8584, 0.8016, 0.3011], ["Sr", 0.3265, 0.1584, 0.0498], ["Sr", 0.9228, 0.8363, 0.5504], ["O", 0.2789, 0.3217, 0.9575], ["Sr", 0.7319, 0.6701, 0.5962], ["N", 0.4456, 0.7346, 0.9846], ["O", 0.4451, 0.1393, 0.2175]]}, "structure_after_r2scan": {"lattice_angstrom": [[12.93, -0.067, 0.205], [-0.067, 12.831, -0.21], [0.205, -0.21, 12.915]], "sites_fractional": [["O", 0.3165, 0.0551, 0.8987], ["O", 0.124, 0.6059, 0.7646], ["O", 0.034, 0.8796, 0.7972], ["Sr", 0.8447, 0.0332, 0.3662], ["O", 0.9752, 0.887, 0.3442], ["O", 0.3151, 0.3734, 0.4744], ["Sr", 0.0899, 0.018, 0.429], ["Sr", 0.8363, 0.3532, 0.2541], ["Sr", 0.735, 0.6184, 0.2899], ["O", 0.1086, 0.1256, 0.0879], ["Sr", 0.3152, 0.4505, 0.0967], ["O", 0.0169, 0.3617, 0.5506], ["O", 0.1877, 0.8444, 0.0087], ["Sr", 0.9043, 0.1286, 0.108], ["Sr", 0.1388, 0.767, 0.6846], ["Zn", 0.8833, 0.6809, 0.0973], ["Sr", 0.6075, 0.7377, 0.0841], ["Sr", 0.3067, 0.9436, 0.5718], ["O", 0.217, 0.1383, 0.354], ["O", 0.438, 0.9273, 0.4206], ["Sr", 0.8618, 0.4543, 0.9969], ["Sr", 0.8798, 0.2457, 0.5005], ["Sr", 0.0785, 0.8797, 0.167], ["Sr", 0.6139, 0.0891, 0.2911], ["O", 0.6746, 0.2614, 0.2824], ["O", 0.2754, 0.653, 0.4964], ["Sr", 0.3852, 0.7442, 0.3596], ["O", 0.7671, 0.0306, 0.1971], ["O", 0.59, 0.0203, 0.7056], ["O", 0.9305, 0.1908, 0.3202], ["Sr", 0.3347, 0.869, 0.886], ["O", 0.0684, 0.1579, 0.8276], ["O", 0.0758, 0.5519, 0.3656], ["O", 0.7867, 0.8418, 0.6933], ["Sr", 0.336, 0.0023, 0.2896], ["O", 0.9988, 0.6692, 0.5785], ["Sr", 0.3556, 0.2745, 0.3169], ["N", 0.7826, 0.7743, 0.1735], ["Zn", 0.4318, 0.6169, 0.8943], ["Sr", 0.0975, 0.2315, 0.2426], ["O", 0.7711, 0.4697, 0.3952], ["O", 0.4776, 0.4099, 0.2435], ["O", 0.5566, 0.6785, 0.2654], ["Sr", 0.6039, 0.3917, 0.3973], ["Sr", 0.5702, 0.2831, 0.1345], ["Sr", 0.939, 0.5766, 0.767], ["Sr", 0.2127, 0.4771, 0.8495], ["O", 0.8099, 0.2316, 0.6725], ["Zn", 0.8162, 0.9084, 0.1223], ["O", 0.9494, 0.32, 0.103], ["Sr", 0.8719, 0.841, 0.873], ["O", 0.1878, 0.5601, 0.0337], ["Sr", 0.0858, 0.6932, 0.9543], ["Sr", 0.4002, 0.6735, 0.6438], ["O", 0.224, 0.3634, 0.2241], ["N", 0.514, 0.7897, 0.9138], ["Sr", 0.0852, 0.2857, 0.9757], ["Sr", 0.1804, 0.2583, 0.5279], ["O", 0.9288, 0.9505, 0.0296], ["O", 0.859, 0.537, 0.1633], ["Sr", 0.6979, 0.3742, 0.6915], ["Sr", 0.1512, 0.5137, 0.5962], ["Sr", 0.6107, 0.8671, 0.4629], ["Sr", 0.4548, 0.3586, 0.8802], ["Zn", 0.4843, 0.5549, 0.2345], ["O", 0.5752, 0.3275, 0.5619], ["O", 0.8952, 0.6613, 0.9397], ["Sr", 0.1041, 0.0008, 0.9401], ["O", 0.1231, 0.8844, 0.5412], ["Sr", 0.9846, 0.2964, 0.7326], ["Sr", 0.2532, 0.5021, 0.3618], ["O", 0.4458, 0.2301, 0.739], ["Sr", 0.2573, 0.1909, 0.7772], ["O", 0.2115, 0.3584, 0.6924], ["O", 0.6827, 0.0461, 0.4697], ["O", 0.0285, 0.7082, 0.1389], ["Sr", 0.7679, 0.0462, 0.6494], ["Sr", 0.5402, 0.1463, 0.5852], ["O", 0.2104, 0.0989, 0.6126], ["N", 0.4089, 0.5285, 0.7819], ["Sr", 0.4028, 0.3848, 0.6344], ["O", 0.2388, 0.8358, 0.2753], ["Sr", 0.5, 0.0951, 0.8559], ["O", 0.4875, 0.224, 0.9889], ["O", 0.3193, 0.8274, 0.7066], ["O", 0.9349, 0.0542, 0.5403], ["O", 0.5659, 0.7427, 0.5907], ["O", 0.7887, 0.7578, 0.4271], ["Sr", 0.9277, 0.5175, 0.4852], ["Sr", 0.1184, 0.7335, 0.4078], ["Sr", 0.0527, 0.5315, 0.1817], ["Sr", 0.5987, 0.842, 0.7514], ["O", 0.8065, 0.5145, 0.6551], ["Sr", 0.2871, 0.7185, 0.1063], ["Sr", 0.0543, 0.0275, 0.6854], ["O", 0.9932, 0.4204, 0.8675], ["O", 0.3419, 0.6005, 0.2335], ["Zn", 0.8612, 0.8043, 0.2974], ["Sr", 0.3204, 0.1641, 0.0507], ["Sr", 0.923, 0.8357, 0.5489], ["O", 0.2753, 0.3213, 0.9506], ["Sr", 0.7339, 0.6681, 0.5913], ["N", 0.445, 0.7397, 0.9839], ["O", 0.4484, 0.1383, 0.2175]]}, "run_times": ["r²SCAN and HSE06 on the channel in our DFT code, 2 runs (3 to 12 atoms): 22 to 28 s each on 16 vCPUs (AMD EPYC, Intel Xeon).", "melt, quench and vibrations of the glass with PET-MAD, 6 runs (104 atoms): 2,010 to 2,328 s each on 4 vCPUs (AMD EPYC).", "r²SCAN relaxation of the glass in our DFT code, 6 runs (104 atoms): 210 to 1,118 s each on 16 vCPUs (AMD EPYC, Intel Xeon).", "levels of the glass in our DFT code, once with HSE06 and twice with dielectric-dependent PBE0, 6 runs (104 atoms): 412 to 640 s each on 16 vCPUs (AMD EPYC, Intel Xeon).", "melt and quench of the film with PET-MAD, 16 runs (127 atoms): 1,657 to 3,925 s each on 4 vCPUs (AMD EPYC).", "relaxation of the sheet on the film with PET-MAD and D3, 16 runs (163 atoms): 245 to 634 s each on 4 vCPUs (AMD EPYC).", "r²SCAN+rVV10 relaxation of the stack in our DFT code, 16 runs (163 atoms): 104 to 286 s each on 16 vCPUs (AMD EPYC, Intel Xeon)."]}